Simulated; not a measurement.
{"formula": "RbTcHCl6", "space_group": "P1", "property": "magnetic ground state among collinear orders", "method": {"name": "r²SCAN+rVV10", "program": "dft", "known_error": "On insulators without a U in our tests, it told rightly whether a magnet has a net moment or is an antiferromagnet in 124 of 135, missed measured ordered moments by 0.4 μB on average, and gave an order to 9 of 22 that really have none. Its competing phases and elements may have used any of our builds. Put on one zero, their energies agreed within 0.13 meV per atom in nine of ten, but about one magnetic run in fifty ended in another state."}, "notes": ["The moments are spins alone, and a site's is that within a sphere whose radius is about 0.4 of its atom's shortest bond. That holds only a third to three quarters of a 4d or 5d ion's spin.", "A label such as Cl2 counts that element's sites, in the structure's order.", "Without a U, the gap in r²SCAN+rVV10 of a compound with moments on an open d shell can be several times too narrow."], "caution": "Some of these results are doubtful; see the notes after them.", "values": {"magnetic_order": "antiferromagnetic", "kind_of_order_is_decided_in_this_method": true, "net_moment_μB_per_formula_unit": 0.0, "site_moments_μB": {"Tc": [1.98, -1.98], "Cl2": [0.07, -0.07], "Cl3": [0.08, -0.08], "Cl4": [0.08, -0.08], "Cl5": [0.08, -0.08]}, "list_of_orders": [{"order": "the ground state's order (spins opposed in all of the Tc–Tc pairs at 5.97 Å, all at 6.05 Å and all at 6.27 Å)", "energy_meV_per_magnetic_atom": -8.7}, {"order": "spins opposed in none of the Tc–Tc pairs at 5.97 Å, all at 6.05 Å and all at 6.27 Å", "energy_meV_per_magnetic_atom": -6.6}, {"order": "spins opposed in all of the Tc–Tc pairs at 5.97 Å, all at 6.05 Å and none at 6.27 Å", "energy_meV_per_magnetic_atom": -6.2}, {"order": "spins opposed in all of the Tc–Tc pairs at 5.97 Å, none at 6.05 Å and all at 6.27 Å", "energy_meV_per_magnetic_atom": -5.2}, {"order": "parallel spins", "energy_meV_per_magnetic_atom": 0}]}, "structure": {"cell": {"a": 6.049, "b": 5.974, "c": 6.274, "alpha": 77.72, "beta": 77.02, "gamma": 93.93}, "sites": [["Rb", "1a", 0, 0, 0], ["Tc", "1a", 0.4894, 0.4922, 0.4995], ["H", "1a", 0.9818, 0.5163, 0.5091], ["Cl", "1a", 0.1544, 0.308, 0.4462], ["Cl", "1a", 0.2772, 0.5628, 0.8337], ["Cl", "1a", 0.4267, 0.8457, 0.2938], ["Cl", "1a", 0.5669, 0.146, 0.7077], ["Cl", "1a", 0.7157, 0.4301, 0.1684], ["Cl", "1a", 0.8368, 0.6878, 0.5585]], "relaxed_in": "r²SCAN+rVV10", "starting_structure": "a calculated one from the Alexandria database"}, "ground_state": {"method": "r²SCAN+rVV10", "program": "dft", "energy_above_hull_meV_per_atom": 40}, "notes_on_the_results": {"notes": ["By their coarse meshes of k-points, the list's energies can be several meV off.", "Spins are opposed in all of the Tc–Tc pairs at 5.97 Å and in all at 6.05 Å. The spins form alternating (111) layers, 3.9 Å apart.", "This is the lowest state found from 13 collinear starts. The list's distances and energies, per Tc, are from rougher runs with fewer k-points, on the structure relaxed from parallel spins. With the full k-points, and relaxed only where that promised a gain, this state lies 8.7 meV per Tc below parallel spins. Relaxing this order promised next to no gain, so its structure is the one to which the parallel start relaxed. The list leaves out further states, from −4.0 up."]}}